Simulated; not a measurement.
{"formula": "BaSr2AlO4F", "space_group": "I4/mcm", "property": "point defect", "of": {"defect": "interstitial H"}, "method": {"name": "HSE06 supercell at one k-point, with the atoms held where r²SCAN left them after a search in PBEsol, and corrected for its size", "program": "VASP 6.6.1, with our DFT code for the band gap and the permittivities, and pydefect 0.10.1 for the correction", "known_error": "Hydrogen's levels were 0.09 eV from measured ones on average in eight semiconductors, though in wide gaps it came out deep where a shallow state is also seen."}, "notes": ["Charges from +1 to −1 were calculated, in a supercell of 72 atoms whose images lie 9.8 Å apart. There, at one mean-value k-point, away from Γ, VASP relaxed eleven defect structures with PBEsol, and then, with r²SCAN, the best at each charge that the defect held. A relaxation stops, often at its first step in the second functional, once it is predicted to gain under 4 meV more in the first or 8 meV in the second, and that gain is counted. One that runs out of steps may have up to 50 meV left. The size correction (after Kumagai and Oba) uses a static permittivity of 12.2 to 13.9 by axis.", "Only its likeliest places were calculated, so a lower one may have been missed. Only the nearest neighbours are listed, so longer bonds may be left out.", "The remaining notes are on the crystal's structure and ground state.", "The gap in r²SCAN is typically 20 to 30% too narrow, by our tests."], "caution": "Some of these results are doubtful; see the notes after them.", "values": {"host_band_gap_eV": 6.12, "stable_charges": [1, -1], "transition_levels": [{"charges": "+1/-1", "above_valence_band_eV": 4.13, "below_conduction_band_eV": 1.99}]}, "structure": {"cell": {"a": 6.901, "c": 11.206}, "sites": [["Ba", "4a", 0, 0, 0.25], ["Sr", "8h", 0.1688, 0.6688, 0], ["Al", "4b", 0, 0.5, 0.25], ["O", "16l", 0.1385, 0.6385, 0.3535], ["F", "4c", 0, 0, 0]], "relaxed_in": "r²SCAN", "starting_structure": "a calculated one from the Materials Cloud three-dimensional crystals database, as copied in the data set Massive Atomic Diversity"}, "ground_state": {"method": "r²SCAN", "program": "our DFT code", "energy_above_hull_meV_per_atom": 0, "magnetic_order": "none"}, "notes_on_the_results": {"notes": ["VASP then ran HSE06 on three of the defect's structures and on the perfect cell, with the atoms held. Those are the states that were stable in r²SCAN or might become so, and the hybrid hasn't tested any other charge. The valence-band top is the perfect cell's highest level, moved by r²SCAN's step from its k-point to the true top, and the gap of 6.1 eV is HSE06's by our DFT code.", "As the Fermi level rises through the gap, the defect's charge goes from +1 to −1. (+1/−1) lies 4.13 eV above the valence-band top and 1.99 eV below the conduction-band bottom. It takes more than one electron at once (negative U), and there the charge 0 lies 1.27 eV higher.", "Counting from the valence-band top, the study from r²SCAN's energies, in the same gap, has (+1/−1) at 4.07 eV.", "At a charge of +1, it has 1 O at 1.07 Å. At a charge of −1, it has 1 Al at 1.67 Å and 1 Sr at 2.10 Å.", "HSE06 often makes so wide a gap too narrow, by a few tenths of an eV or, in the widest, by over 2 eV, so levels may lie further from one edge or both than is given, and one just inside the true gap may be missed."]}, "run_times": {"this_property": ["Our DFT code, r²SCAN single point (18 atoms, 32 k-points): 8 s on 4 vCPUs (AMD EPYC).", "Our DFT code, HSE06 single point with band energies (18 atoms, 3×3×3 k-mesh, bands at 2 k-points): 40 s on 16 vCPUs (AMD EPYC).", "Our DFT code, r²SCAN single point with band energies (18 atoms, 75 k-points, bands at 4 k-points): 9 s on 4 vCPUs (AMD EPYC).", "Our DFT code, r²SCAN DFPT Γ-point phonons, permittivity and Born charges with their ground state (18 atoms, 32 k-points, further k-points of its own for the field's response): 32 s on 16 vCPUs (AMD EPYC).", "pydefect, finite-size charge corrections, 13 runs: 2 to 3 s each on 4 vCPUs, summing to 36 s.", "Its runs, timed or not, include those on the perfect crystal, and the semilocal search for the defect's structures."]}}